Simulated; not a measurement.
{"formula": "SrLaPdGe2", "space_group": "C2/m", "property": "electric field gradients and quadrupole couplings", "method": {"name": "r²SCAN", "program": "our DFT code", "known_error": "In our tests on 74 crystals, 83 quadrupole couplings of various elements lay typically 10% from the measured ones, and within 25% four times in five, though small ones can be far off."}, "notes": ["The gradients are for atoms at rest. Vzz is the tensor's principal value of largest size. A coupling is the size of eQVzz/h, for the isotope's tabulated quadrupole moment Q (Stone, IAEA, INDC(NDS)-0833, 2021). A site's number counts its element's sites in the structure's order.", "The gradient at Pd is what is left of large parts that cancel. In our repeats of gradients over 0.3 × 10²¹ V/m² that passed our other checks, our DFT code's and VASP's sizes differed by over a quarter at 3 of 36 sites of Pd and 12 of 55 of Pt."], "caution": "Some of these results are doubtful; see the notes after them.", "structure": {"cell": {"a": 11.154, "b": 4.499, "c": 11.496, "beta": 120.18}, "sites": [["Sr", "4i", 0.1985, 0, 0.1035], ["La", "4i", 0.0543, 0, 0.3479], ["Pd", "4i", 0.2475, 0, 0.675], ["Ge", "4i", 0.3728, 0, 0.426], ["Ge", "4i", 0.501, 0, 0.1158]], "relaxed_in": "r²SCAN", "starting_structure": "a calculated one from the Open Quantum Materials Database"}, "values": {"sites": {"Sr": {"Vzz_1e21_V_per_m2": -2.26, "asymmetry": 0.06, "isotope": "87Sr", "quadrupole_coupling_size_MHz": 16.6, "highest_NQR_line_MHz": 2.77}, "La": {"Vzz_1e21_V_per_m2": -3.73, "asymmetry": 0.93, "Vzz_axis": "at 55° to its shortest bond (to Ge)", "isotope": "139La", "quadrupole_coupling_size_MHz": 18.6, "highest_NQR_line_MHz": 3.61}, "Pd": {"Vzz_1e21_V_per_m2": 15.6, "asymmetry": 0.07, "isotope": "105Pd", "quadrupole_coupling_size_MHz": 249, "highest_NQR_line_MHz": 74.5}, "Ge1": {"Vzz_1e21_V_per_m2": -4.3, "asymmetry": 0.22, "isotope": "73Ge", "quadrupole_coupling_size_MHz": 20.4, "highest_NQR_line_MHz": 3.39}, "Ge2": {"Vzz_1e21_V_per_m2": 8.62, "asymmetry": 0.04, "isotope": "73Ge", "quadrupole_coupling_size_MHz": 40.9, "highest_NQR_line_MHz": 6.81}}}, "ground_state": {"method": "r²SCAN", "program": "our DFT code", "energy_above_hull_meV_per_atom": 20, "magnetic_order": "none"}, "notes_on_the_results": {"notes": ["At Sr, Pd, Ge1 and Ge2, a coarser mesh of k-points may change the gradient by up to a quarter, or by 0.04 × 10²¹ V/m² where it is small.", "Where the asymmetry is near 1, Vzz's sign and axis say little.", "The remaining notes are on the crystal's structure and ground state.", "The crystal's relaxation moved far from the starting structure."]}, "run_times": {"this_property": ["Our DFT code, r²SCAN single point with electric field gradients, 2 runs (10 atoms): 30 s (980 k-points) and 49 s (1,620 k-points) on 16 vCPUs (AMD EPYC)."]}}